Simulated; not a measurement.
{"formula": "RbCd(CO3)F", "space_group": "P-6c2", "property": "Bader charges", "method": {"name": "r²SCAN, with Bader's analysis of the density", "program": "our DFT code", "known_error": "In our tests on over 100 crystals, our DFT code's and VASP's mean charges of an element differed by 0.01 e in the median, and by about 0.3 e at most, in perchlorates, where our DFT code's match a calculation with all the electrons."}, "notes": ["A Bader charge is not an oxidation state: in a salt it's usually smaller, and in an alloy it also counts how the atoms share the space.", "Our own script averages the atoms' charges, and gives any maximum of the density on a bond between two like atoms of a non-metal or metalloid to those atoms.", "The remaining notes are on the crystal's structure and ground state.", "The gap in r²SCAN is typically 20 to 30% too narrow, by our tests."], "values": {"mean_charges_e": {"Rb": 0.9, "Cd": 1.41, "C": 2.35, "O": -1.28, "F": -0.81}, "mean_basin_volumes_Å3": {"Rb": 24.3, "Cd": 15.2, "C": 3.5, "O": 15.0, "F": 16.7}}, "structure": {"cell": {"a": 5.215, "c": 9.093}, "sites": [["Rb", "2a", 0, 0, 0], ["Cd", "2d", "1/3", "2/3", 0.25], ["C", "2f", "2/3", "1/3", 0.25], ["O", "6k", 0.3952, 0.1231, 0.25], ["F", "2c", "1/3", "2/3", 0]], "relaxed_in": "r²SCAN", "starting_structure": "a measured one from the Crystallography Open Database"}, "ground_state": {"method": "r²SCAN", "program": "our DFT code", "energy_above_hull_meV_per_atom": 0, "magnetic_order": "none"}, "notes_on_the_results": {"notes": ["The basins leave out 2% of the cell, where the density is under 0.001 electrons per bohr³."]}, "run_times": {"this_property": ["Our DFT code, r²SCAN single point with Bader charges (14 atoms, 196 k-points): 23 s on 4 vCPUs (AMD EPYC)."]}}